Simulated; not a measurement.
{"material": "amorphous Hf₆₉Lu₂₄Zr₇ oxide", "nominal_atomic_percent": {"Hf": 23.96, "Lu": 8.33, "O": 65.28, "Zr": 2.43}, "how_its_cells_were_made": "The learned potential PET-MAD-S 1.6 cooled 6 melts of about 100 atoms (starting temperature 4300 to 4500 K) at 94 to 300 K/ps, with its pressure corrected to DFT's, to 45% of their starting temperature, and then to 300 K in a few ps. VASP, in r²SCAN+rVV10 without spin, then relaxed each glass's atoms and volume at 0 K. Springs kept the hot anions from pairing. So fast a quench leaves more disorder than a real glass has, and the composition may really crystallise or unmix.", "cells": 6, "density": {"method": "The volume that VASP's r²SCAN+rVV10 gave after the learned potential's quench.", "known_error": "It was 4% from the measured density (root mean square) in 45 oxide glasses and dense films.", "g_per_cm3": 9.01}, "thermal_conductivity": {"method": "Calculated by the harmonic theory of Allen and Feldman, in r²SCAN+rVV10 without spin, by our plane-wave PAW DFT code. That relaxed each cell's atoms again at its volume, to 0.003 eV/Å, and found its force constants by perturbation theory, at 500 eV and Γ. They were interpolated to 4×4×4 wavevectors, with the long-ranged forces of the Born charges. A mode's diffusivity sums its couplings to the others by the heat flux, and we gave that sum's delta function a Gaussian's standard deviation of 1 to 1.1 meV, which is four spacings of the lower half of the modes. The modes have Bose–Einstein statistics, and the structure is frozen at every temperature. Anharmonicity, the long free paths of sound waves, any electrons' heat and a film's interfaces are left out.", "known_error": "It usually reads low, and it failed its check on films. For about 55 bulk oxide glasses at room temperature, it gave a median 0.8 of the measured value, and 0.65 to 1.1 for eight in ten. About a quarter of those were measured as diffusivities, which we multiplied by our own heat capacities. For 19 oxide and nitride films the median was 0.8 too, but that range was 0.5 to 1.6, and it predicted the changes between one laboratory's films no better than assuming none. In–Zn and In–Ga–Zn oxides read 0.45 to 0.75, and no oxide of Hf or Zr could be checked. Other temperatures are nearly unchecked, and the cold values can be much lower still, as Si₃N₄'s was at 100 K.", "numerical_tests": "In tests on three to fourteen oxide cells each, other k-points, a higher cutoff or HSE06 moved the value at 300 K by under 2%. Twice the atoms moved Al₂O₃'s by 2%, and SiO₂'s by −1 ± 8%. VASP's force constants, with our own sum, agreed within 3% in two cells.", "cautions": ["Some of these results are doubtful; see the notes after them."], "at_300_k_w_per_m_k": 0.791, "its_standard_error_over_the_cells": 0.02, "by_cell_at_300_k_w_per_m_k": {"1": 0.811, "2": 0.765, "3": 0.876, "4": 0.805, "5": 0.724, "6": 0.762}, "thermal_diffusivity_at_300_k_mm2_per_s": 0.32, "by_temperature_w_per_m_k": {"100 K": 0.396, "150 K": 0.541, "200 K": 0.652, "250 K": 0.733, "300 K": 0.791, "400 K": 0.862, "500 K": 0.902, "600 K": 0.926}, "notes_on_the_results": {"cautions": ["In cell 3, the Bragg reflections are near or over our limit for a glass, so there may be some crystalline order."]}}, "minimum_thermal_conductivity": {"method": "Cahill and Pohl's formula, for comparison, with the speeds of sound from Voigt's averages of VASP's r²SCAN+rVV10 elastic constants. For those a learned potential proposed how the ions follow a strain.", "known_error": "For about 75 oxides and nitrides, the value at 300 K was a median 1.0 times the measured one, and 0.7 to 1.6 for eight in ten. Such cells' Young's moduli average about a fifth under the measured ones, so the speeds are probably a tenth low.", "longitudinal_and_transverse_speeds_km_per_s": [4.55, 2.38], "at_300_k_w_per_m_k": 0.86, "at_high_temperature_w_per_m_k": 0.94}, "thermodynamics": {"method": "Our harmonic sums over the same r²SCAN+rVV10 modes of our DFT code, at constant volume.", "known_error": "They weren't checked against measurements. They leave out anharmonicity, expansion, the glass transition and the configurational entropy.", "heat_capacity_j_per_g_k": {"100 K": 0.12, "150 K": 0.175, "200 K": 0.218, "250 K": 0.251, "300 K": 0.274, "400 K": 0.304, "500 K": 0.321, "600 K": 0.331}, "vibrational_entropy_at_300_k_j_per_k_and_mole_of_atoms": 21.2, "zero_point_energy_mev_per_atom": 65.3}, "vibrations": {"method": "Our sums over the same harmonic r²SCAN+rVV10 modes and Allen–Feldman diffusivities of our DFT code, with the cells pooled. A participation ratio is 1 where all atoms share a mode's energy equally.", "known_error": "They weren't checked against measurements. In four cells of various glasses, VASP's wavenumbers agreed within about 5 cm⁻¹ (root mean square). So small a cell describes the lowest band poorly, and overstates a localised mode's participation ratio.", "columns": ["per cent of the modes", "their mean diffusivity in mm²/s", "per cent of the conductivity at 300 K", "their mean participation ratio at Γ", "per cent of the infrared intensity at Γ, by the Born charges of every cell"], "by_wavenumber_per_cm": {"0 to 50": [2.3, 0.692, 6.4, 0.16, 0.2], "50 to 100": [9.0, 0.433, 15.7, 0.24, 0.8], "100 to 150": [10.7, 0.368, 15.6, 0.27, 1.6], "150 to 200": [9.3, 0.318, 11.4, 0.32, 3.2], "200 to 250": [8.0, 0.228, 6.7, 0.33, 6.5], "250 to 300": [6.6, 0.24, 5.6, 0.32, 11.6], "300 to 350": [6.5, 0.292, 6.4, 0.31, 16.1], "350 to 400": [6.7, 0.305, 6.4, 0.32, 16.5], "400 to 450": [6.8, 0.309, 6.2, 0.33, 11.9], "450 to 500": [7.5, 0.294, 5.9, 0.31, 9.8], "500 to 550": [6.4, 0.274, 4.3, 0.31, 8.1], "550 to 600": [5.6, 0.279, 3.5, 0.29, 4.5], "600 to 650": [4.5, 0.275, 2.5, 0.28, 4.1], "650 to 700": [3.4, 0.288, 1.8, 0.26, 1.9], "700 to 750": [3.3, 0.229, 1.2, 0.21, 1.3], "750 to 800": [2.4, 0.119, 0.4, 0.11, 1.4], "800 to 850": [1.0, 0.055, 0.1, 0.06, 0.6]}}, "dielectric_response": {"method": "Perturbation theory in r²SCAN+rVV10 by our DFT code, on a shifted 2×2×2 mesh, with the ions' part from the harmonic modes at Γ. One soft mode can dominate that part in a cell, so these are medians over every cell.", "known_error": "These weren't themselves checked against measurements. In 356 oxide cells both constants were a median 2% above those of a method in VASP, whose static constant erred by about 25% against measured oxides. That one was 1.6 to 1.8 times too high for five of nine films with much La or Zr, and only 0.4 to 0.6 of the four highest measured constants, those of Nb₂O₅, SrTa₂O₆, LaLuO₃ and a bismuth borate.", "electronic_dielectric_constant": 4.28, "static_dielectric_constant": 18.9, "mean_born_charges_e": {"Hf": 4.89, "Lu": 3.76, "O": -2.46, "Zr": 5.06}}, "notes_on_the_results": {"remarks": ["1 of the 6 melts showed Bragg peaks at first, and ended amorphous only when cooled again, faster."]}, "run_times": ["r²SCAN+rVV10 relaxation, perturbation theory with a field and Allen–Feldman sums in our DFT code, 6 runs (98 to 103 atoms): 796 to 982 s each on 16 vCPUs (AMD EPYC)."]}